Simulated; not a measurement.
{"formula": "Ag8In2Al", "space_group": "C2/m", "property": "optical response and colour of a metal", "method": {"name": "r²SCAN", "program": "dft", "known_error": "In our tests on 21 metals, its reflectance near 633 nm missed the measured one by 4 percentage points in the median, but by 19 to 28 in copper, TiN and AuAl₂, and in an earlier test by 38 in VN."}, "notes": ["The spectrum is that of independent particles, without local fields or spin–orbit coupling. The free electrons' damping isn't calculated, but taken as 0.1 eV. The transitions between bands are smeared by 0.1 eV, and their lifetimes, which would smooth peaks and dips, are left out.", "A reflectance is a flat surface's at normal incidence, and the colour is that of its mirror reflection in daylight. They and ε are means over polarisations. The film is free-standing and has that mean ε, and the sunlight is AM1.5G. The sphere is far smaller than the wavelength, and a value for a range is a mean over photon energy. The dip is the lowest clear local minimum from 390 to 750 nm, and its place is only rough.", "r²SCAN puts the filled d bands of Ag too high, so any transitions from them begin too low, in a true metal by some tenths of an eV.", "The lowest plasmon is taken as the first energy at which ε₁ rises through zero with an ε₂ under 2, or under 5 if that zero is sharp."], "values": {"unscreened_plasma_energy_of_free_electrons_eV": 6.48, "least_unscreened_plasma_energy_over_polarisations_eV": 5.76, "polarisation_of_plasmon_and_onset": "in the direction in which the crystal conducts best", "lowest_plasmon_eV": null, "interband_onset_eV": null, "reflectance_percent": {"450 nm": 58, "550 nm": 70, "633 nm": 72, "650 nm": 72}, "permittivity_at_633_nm": {"ε1": -14, "ε2": 15}, "dip_in_reflectance": {"wavelength_nm": 460, "reflectance_percent": 58}, "interband_ε2": {"0.5 eV": 74, "0.75 eV": 49, "1 eV": 32, "1.25 eV": 23, "1.5 eV": 17, "2 eV": 14, "3 eV": 10, "5 eV": 3.3}, "plasmonic_quality_−ε1/ε2_at_633_nm": 0.88, "colour_CIELAB": {"L*": 87, "a*": 1, "b*": 9, "C*": 9}, "sunlight_absorbed_by_an_opaque_piece_percent": 25, "daylight_through_a_10_nm_film_percent": 31, "width_of_hyperbolic_range_eV": 0.0, "absorption_of_a_small_sphere_in_water_um2_per_um3": {"400 to 700 nm": 19, "700 to 1350 nm": 3.3}, "mean_interband_ε2_from_800_to_2500_nm": 35}, "structure": {"cell": {"a": 13.633, "b": 4.572, "c": 7.765, "beta": 122.89}, "sites": [["Ag", "4i", 0.0663, 0, 0.3938], ["Ag", "4i", 0.1808, 0, 0.8899], ["Ag", "4i", 0.3097, 0, 0.6814], ["Ag", "4i", 0.4463, 0, 0.1183], ["In", "4i", 0.3346, 0, 0.3429], ["Al", "2a", 0, 0, 0]], "relaxed_in": "r²SCAN", "starting_structure": "a calculated one from the Alexandria database"}, "ground_state": {"method": "r²SCAN", "program": "dft", "energy_above_hull_meV_per_atom": 38, "magnetic_order": "none"}, "notes_on_the_results": {"notes": ["The free electrons' plasma energy is 6.48 eV (7.5 along b, 6.1 at 27° from c and 5.8 at 60° from a). The plasmon is given for light polarised in the direction in which the crystal conducts best. That polarisation's ε₁ first rises through zero at 7.23 eV, but with an ε₂ of 2.1 that is too damped to count as a plasmon. With such a loss a zero counts only if its width is under a fifth of its energy, and this one's width is more than that energy. That polarisation has no plasmon up to 22 eV.", "For light polarised in the direction in which the crystal conducts best, the ε₂ of the transitions between bands is already over 1 at 0.3 eV, the lowest energy that is looked at, so no onset is given.", "At 633 nm, by axis, ε is −16 + 14i along c, −15 + 10i along b and −8.8 + 22i perpendicular to the bc plane. Depending on the polarisation, the reflectance runs from 64 to 78%, a contrast of 14 points.", "The absorption of a small sphere of it in water has no strong, clear peak between 0.5 and 5 eV, but rises to 144 μm² per μm³ by 5 eV. The sphere's plasmon needs ε₁ near −3.5 and a small ε₂.", "From 7.15 eV to 7.25 eV, ε₁ is negative for one polarisation and positive for another. But to count as hyperbolic it has to be larger in size than ε₂ in both, and no such range is 0.05 eV wide. Within that stretch it comes nearest at 7.20 eV, where ε is −0.04 + 2.0i along c and 0.05 + 2.2i perpendicular to the bc plane."]}, "run_times": {"this_property": ["r²SCAN single point with independent-particle optics (11 atoms, 288 k-points, 144-point k-mesh for the optics, 153 bands, k·p interpolation between the k-points): 54 s on 16 vCPUs (AMD EPYC)."]}}